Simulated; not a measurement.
{"formula": "CaMg3Rh2", "space_group": "P6/mmm", "property": "orbital make-up of the electronic states", "method": {"name": "r²SCAN, with Löwdin's projections of the states", "program": "our DFT code", "known_error": "In our tests on 61 crystals, our DFT code and VASP agreed within 0.05 eV on a centre and 1 point on a share nine times in ten, but another choice of orbitals often changes a share by 10 to 60% of itself, and typically moves a centre by 0.1 eV, or by 0.3 for an early metal's d and 0.7 for a metal's p."}, "notes": ["Our DFT code projects the states on free atoms' orbitals, made orthogonal by Löwdin's method, and our own script averages over energy, so counts and shares are approximate.", "A shell's centre is the mean energy of the middle 80% of its filled states, over all its element's atoms, and its marks are the means around their 10% and 90% points. Its count includes its share of the bonds, so a formally empty shell has one too.", "Energies are from the Fermi level, and states are counted down to −12 eV. A shell may have gaps between its marks, so its centre is a mean and needn't be a level. Weight in a distant band can pull a mark far out, and the centre too.", "Densities of states are of both spins, and are converged to about 5%, except beside narrow peaks and in dips. Those at the Fermi level are averaged over about 0.1 eV, so beside a steep edge they take in its tail.", "The empty d shell of Ca is projected on for the shares, and not for the counts.", "The d shell of Ca is wide enough to take in part of the neighbours' states, so its weight at the Fermi level can be too high."], "caution": "Some of these results are doubtful; see the notes after them.", "structure": {"cell": {"a": 9.859, "c": 4.248}, "sites": [["Ca", "1a", 0, 0, 0], ["Ca", "2d", "1/3", "2/3", 0.5], ["Mg", "3f", 0.5, 0, 0], ["Mg", "6k", 0.2908, 0, 0.5], ["Rh", "6l", 0.1828, 0.3656, 0]], "relaxed_in": "r²SCAN", "starting_structure": "a calculated one from the Alexandria database"}, "values": {"filled_shells": {"Rh 4d": {"electrons_per_atom": 9.0, "centre_eV": -1.83, "lower_mark_eV": -2.9, "upper_mark_eV": -0.8}}, "states_at_the_fermi_level_per_eV_per_atom": 0.42, "mean_states_per_eV_per_atom_in_ranges_from_the_fermi_level": {"−1.5 to 0 eV": 0.95, "−0.3 to 0 eV": 0.46, "0 to 0.3 eV": 0.39, "0 to 1.5 eV": 0.46}, "shares_at_the_fermi_level_percent": {"Rh 4d": 35, "Ca 3d": 11, "the rest": 55}, "states_at_the_fermi_level_per_eV_per_atom_of_its_element": {"Ca 3d": 0.27, "Rh 4d": 0.44}}, "ground_state": {"method": "r²SCAN", "program": "our DFT code", "energy_above_hull_meV_per_atom": 49, "magnetic_order": "none"}, "notes_on_the_results": {"notes": ["Within 1.5 eV of the Fermi level the density of states, per eV and atom and averaged over about 0.1 eV, is highest (2.10) at −1.35 eV. It stays above half of that from −2.63 to −1.12 eV, which reaches beyond those 1.5 eV. Within 1.5 eV of the Fermi level it is lowest (0.32) at +0.40 eV.", "The rest of the states lies in shells that aren't named, such as most elements' outer s, or in no orbital, as between the atoms. At the Fermi level it is so large that the named shells are a poor description. Most metals' empty p shells aren't projected on, so their neighbours' counts and shares take in part of that weight."]}, "run_times": {"this_property": ["Our DFT code, r²SCAN single point with density of states, 2 runs (18 atoms, 144 k-points, 1,024-point k-mesh for the density of states): 18 to 30 s each on 16 vCPUs.", "Of these, the runs added for the analysis of the shells (methods run: r²SCAN) used 8.0 vCPU-minutes.", "Of these, the runs added for the analysis of the Fermi level (methods run: r²SCAN) used 4.8 vCPU-minutes.", "A calculation may also rest on runs that weren't added for it."]}}